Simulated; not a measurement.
{"formula": "LaPdSi", "space_group": "P6_3/mmc", "property": "relaxed structure and formation energy", "method": {"name": "r²SCAN", "program": "dft", "known_error": "On alloys and other crystals with few anions or none in our tests, it missed measured formation enthalpies by 0.05 eV per atom and volumes by 1.5% on average. Its competing phases and elements may have used any of our builds. Put on one zero, their energies agreed within 0.13 meV per atom in nine of ten, but about one magnetic run in fifty ended in another state."}, "notes": ["A learned potential took the relaxation's first steps, and DFT finished it. No distortion of lower symmetry was looked for, except any that an order of spins or orbitals brings, so the crystal may be unstable against one.", "The hull is built from a list of measured and predicted phases of these elements, in the same method. Most of those were relaxed by a learned potential and then loosely by DFT, which in a few left the potential's cell as it was.", "In our tests the cohesive energies of 22 transition metals missed by 0.4 eV per atom on average, and a compound carries its elements' errors in proportion.", "The states at the Fermi level are averaged over about 0.1 eV.", "The formation energy is relative to double hcp La, fcc Pd (ferromagnetic in r²SCAN, unlike the real metal; the moments lower that metal by about 10 meV per Pd atom) and diamond Si."], "values": {"formation_energy_eV_per_atom": -0.97, "energy_above_hull_meV_per_atom": 23, "cohesive_energy_eV_per_atom": 5.2, "band_gap_eV": 0.0, "states_at_fermi_level_per_eV_per_atom": 0.76, "unenhanced_sommerfeld_coefficient_mJ_per_K2_per_mol_of_atoms": 1.79, "density_g_per_cm3": 6.71, "volume_Å3_per_atom": 22.54, "magnetic_order": "none", "dimensions_of_bonding": 3, "is_polar": false, "nearest_neighbours_Å": {"Pd–Si": 2.45, "La–Pd": 3.27}, "neighbours": {"La": "6 Pd at 3.27 Å and 6 Si at 3.27 Å", "Pd": "3 Si at 2.45 Å and 6 La at 3.27 Å", "Si": "3 Pd at 2.45 Å and 6 La at 3.27 Å"}, "lowest_mixture_of_other_formulas": [{"formula": "La3Pd4Si4", "space_group": "Immm", "share_of_atoms": 0.524, "formation_energy_eV_per_atom": -0.985, "structure_is_from": "the Materials Project"}, {"formula": "La2PdSi3", "space_group": "P6/mmm", "share_of_atoms": 0.286, "formation_energy_eV_per_atom": -0.984, "structure_is_by_analogy": true}, {"formula": "LaPd", "space_group": "Cmcm", "share_of_atoms": 0.191, "formation_energy_eV_per_atom": -0.844, "structure_is_from": "the Materials Project"}], "energy_above_that_mixture_meV_per_atom": -12}, "structure": {"cell": {"a": 4.238, "c": 8.694}, "sites": [["La", "2a", 0, 0, 0], ["Pd", "2c", "1/3", "2/3", 0.25], ["Si", "2d", "1/3", "2/3", 0.75]], "relaxed_in": "r²SCAN", "before_relaxation": {"source": "a calculated one from the Alexandria database", "space_group": "P6_3/mmc", "cell": {"a": 4.258, "c": 8.624}, "sites": [["La", "2a", 0, 0, 0], ["Pd", "2c", "1/3", "2/3", 0.25], ["Si", "2d", "1/3", "2/3", 0.75]]}}, "notes_on_the_results": {"notes": ["The crystal lies 23 meV per atom above another structure of this formula, one from the Materials Project in space group P2_1/c. That structure has a formation energy of −0.994 eV per atom and 21.7 Å³ per atom, and is listed with 24 atoms in its primitive cell. On its own mesh of k-points, that structure's gap is zero in r²SCAN.", "No lower state came from starting with parallel or opposed spins."]}, "run_times": {"relaxation_and_ground_state": ["The learned potential PET-MAD, first guess at the structure, which DFT may not use (6 atoms): 15 s on 4 vCPUs (AMD EPYC).", "r²SCAN single point, 9 runs: from 10 s (6 atoms, 324 k-points, light settings) to 27 s (12 atoms, 162 k-points, spin-polarised, light settings) on 4 vCPUs (Intel Xeon), summing to 2.3 min.", "r²SCAN single point, 2 runs (12 atoms, 200 k-points, spin-polarised, light settings): 9 to 11 s each on 16 vCPUs (Intel Xeon).", "r²SCAN relaxation (6 atoms, 405 k-points, 5 steps): 21 s on 4 vCPUs (Intel Xeon).", "r²SCAN single point with band energies (6 atoms, 405 k-points, bands at 158 k-points): 22 s on 4 vCPUs (Intel Xeon).", "Together these used 18 vCPU-minutes."]}}